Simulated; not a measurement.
{"material": "amorphous Zr₀.₈Hf₀.₂O₂ on monolayer MoTe₂", "family": "amorphous insulators on monolayer channels", "design": {"channel": "MoTe2", "host": "Zr", "guest": "Hf", "share": 0.2, "nitrogen": 0}, "what": "one periodic stack of amorphous Zr₀.₈Hf₀.₂O₂ and monolayer MoTe₂, with two interfaces", "formula": "Hf9Mo12Zr36H8O94Te24", "method": "A stack is periodic, with one perfect trigonal prismatic sheet of 12 formula units between the two faces of a film of the insulator. The film was melted and quenched alone by the learned potential PET-MAD, with every mass set to 25 u, and four hydrogens on each face, which extra anions balance (two H₂O in an oxide). Restraints kept it within 21 Å, the anions apart, and each hydrogen on an anion near its face. That potential, with D3's dispersion, laid the sheet on the film and set the stack's height. Then r²SCAN+rVV10 relaxed its atoms for up to about eight steps at Γ, and r²SCAN at one other k-point lined up the sheet and the film's middle by the potentials at their atoms. The insulator's edges are medians over 6 cells of the glass alone, which PET-MAD quenched and r²SCAN relaxed. They are from PBE0 with 1/ε∞ of exact exchange, in one snapshot of PET-MAD's zero-point and 300 K vibrations. The sheet is cut from the 2H crystal, as r²SCAN+rVV10 relaxes that. Its edges are the free sheet's in HSE06, each moved as spin–orbit coupling moves r²SCAN's. The code is our DFT code, but for the crystal, the spin–orbit shifts and the glass's ε∞, which are VASP's.", "check_against_measurements": {"summary": "This method failed its check, against 20 barriers for holes by photoemission on MoS₂ and WS₂ of one or more layers. A change of insulator was 1.31 eV off (root mean square), where 0.5 was allowed and predicting no change gives 1.28. The values were 1.0 eV off, and the worst, one each of TiO₂ and ZnO, 2.5 eV. Three changes of channel on silica were 0.95 eV off, against 0.57. Six conduction edges by internal photoemission were from 0.4 eV too low to 1.4 eV too high. These figures are from before hydrogen was tethered to the anions in the melt. The channel's gap, which the barrier for electrons subtracts, is unchecked, as are the density, the permittivity and the bonds.", "properties": {}}, "caveats": ["The barriers rest on the dipoles of the film's faces, which the potential and the assumed amount of hydrogen set, and the standard errors leave that out. The potential feels no long-range field, and nothing keeps a film unpolarised. So a stack's barriers are for the film's middle, between faces whose own can differ by 2 eV. An insulator that is grown on a sheet may meet it quite differently, and its screening of the sheet's gap isn't included.", "A stack has a gap if r²SCAN gives it over 0.3 eV at its one k-point. The others are averaged in, and the mean is unsound if they are the majority.", "By our own rule, a cell is partly crystallised if its cations' strongest Bragg peak is over half a perfect crystal's. Glassy ones have 0.15 to 0.4 of it, and some lie between.", "The hybrid's gaps of these glasses can miss those of real films by about 2 eV either way. Silica's is 9.9 eV against a measured 8.9 (Afanas'ev and Stesmans, 2000).", "The quick quench leaves defects in some films, such as molecules of water, or silicon with under four anions."], "this_stack": {"electron_barrier_ev": 1.476, "hole_barrier_ev": 2.675, "r2scan_gap_at_one_k_point_ev": 1.518}, "mean_of_all_stacks": {"electron_barrier_ev": 1.319, "hole_barrier_ev": 2.832, "percent_with_a_gap": 100.0}, "partly_crystallised": false, "strongest_bragg_peak_of_the_cations": 0.201, "closest_pair_across_without_hydrogen": {"atoms": "Te–O", "angstrom": 3.06}, "hydrogens_on_no_anion": 0, "quench_ps": 15.0, "structure_from_learned_potential": {"lattice_angstrom": [[12.271, 0.0, 0.0], [-6.135, 10.627, 0.0], [0.0, 0.0, 25.086]], "sites_fractional": [["Mo", 0.1743, 0.6728, 0.0667], ["Te", 0.8418, 0.3397, 0.9944], ["Te", 0.8426, 0.3402, 0.1382], ["Mo", 0.3423, 0.005, 0.0652], ["Te", 0.0079, 0.6725, 0.9947], ["Te", 0.0079, 0.6741, 0.1382], ["Mo", 0.1747, 0.1727, 0.0649], ["Te", 0.8418, 0.8399, 0.9937], ["Te", 0.8408, 0.8393, 0.1372], ["Mo", 0.3398, 0.5048, 0.0649], ["Te", 0.0074, 0.1726, 0.9938], ["Te", 0.0085, 0.1713, 0.1374], ["Mo", 0.5081, 0.8393, 0.0656], ["Te", 0.1735, 0.5066, 0.9948], ["Te", 0.1746, 0.5052, 0.1375], ["Mo", 0.5083, 0.3422, 0.0665], ["Te", 0.1752, 0.005, 0.9936], ["Te", 0.1774, 0.0074, 0.1357], ["Mo", 0.6751, 0.6729, 0.0651], ["Te", 0.3417, 0.3392, 0.9932], ["Te", 0.3394, 0.3388, 0.1372], ["Mo", 0.8412, 0.0059, 0.0657], ["Te", 0.5079, 0.6726, 0.9938], ["Te", 0.5059, 0.6699, 0.1356], ["Mo", 0.6769, 0.1731, 0.0669], ["Te", 0.3401, 0.8365, 0.994], ["Te", 0.3423, 0.8398, 0.1375], ["Mo", 0.8414, 0.5065, 0.0664], ["Te", 0.5109, 0.1765, 0.9967], ["Te", 0.5079, 0.1729, 0.1372], ["Mo", 0.008, 0.8397, 0.0657], ["Te", 0.6751, 0.5061, 0.9942], ["Te", 0.6749, 0.5078, 0.1379], ["Mo", 0.0079, 0.3389, 0.0662], ["Te", 0.6746, 0.0063, 0.9943], ["Te", 0.6751, 0.0047, 0.1382], ["Zr", 0.6241, 0.2924, 0.4198], ["Zr", 0.4833, 0.0469, 0.8113], ["Zr", 0.6422, 0.2776, 0.738], ["O", 0.2562, 0.3787, 0.4242], ["O", 0.3993, 0.543, 0.3236], ["O", 0.2043, 0.7892, 0.4435], ["O", 0.8532, 0.3724, 0.5679], ["O", 0.9316, 0.5543, 0.8325], ["O", 0.9995, 0.1408, 0.4267], ["Zr", 0.8254, 0.6223, 0.3498], ["Zr", 0.5669, 0.8721, 0.424], ["O", 0.5714, 0.7553, 0.2487], ["O", 0.6837, 0.8118, 0.4593], ["O", 0.0296, 0.0833, 0.5873], ["Zr", 0.0388, 0.4499, 0.5895], ["Zr", 0.4001, 0.4153, 0.3803], ["O", 0.5599, 0.7223, 0.7237], ["O", 0.9473, 0.5964, 0.5058], ["O", 0.7682, 0.4385, 0.3813], ["O", 0.8063, 0.5912, 0.6223], ["O", 0.7362, 0.8634, 0.3469], ["O", 0.476, 0.219, 0.7858], ["O", 0.6062, 0.0175, 0.2996], ["O", 0.2262, 0.9376, 0.5247], ["Zr", 0.3587, 0.2849, 0.7643], ["Zr", 0.6221, 0.0607, 0.6532], ["O", 0.4625, 0.9597, 0.4093], ["O", 0.5867, 0.9872, 0.5053], ["Zr", 0.1786, 0.2447, 0.6254], ["O", 0.4518, 0.1298, 0.4822], ["Hf", 0.1522, 0.1324, 0.3994], ["O", 0.6623, 0.5703, 0.5218], ["O", 0.2871, 0.7959, 0.3326], ["O", 0.8808, 0.0293, 0.7804], ["Zr", 0.4103, 0.5438, 0.692], ["O", 0.1515, 0.5464, 0.7743], ["O", 0.7455, 0.2068, 0.7033], ["O", 0.1938, 0.1314, 0.7844], ["Zr", 0.3889, 0.253, 0.5026], ["Zr", 0.5828, 0.7886, 0.7976], ["O", 0.9808, 0.4117, 0.4246], ["O", 0.4215, 0.6651, 0.8287], ["O", 0.9357, 0.9558, 0.4995], ["Zr", 0.37, 0.9345, 0.4839], ["O", 0.9576, 0.8264, 0.8072], ["O", 0.2378, 0.5903, 0.4155], ["O", 0.0447, 0.9501, 0.2386], ["Zr", 0.9403, 0.7775, 0.6598], ["Zr", 0.7044, 0.1918, 0.531], ["O", 0.4275, 0.765, 0.4738], ["O", 0.605, 0.3417, 0.666], ["O", 0.5947, 0.9574, 0.7997], ["O", 0.0264, 0.4471, 0.6677], ["O", 0.1533, 0.9715, 0.404], ["Zr", 0.4536, 0.0057, 0.3347], ["O", 0.3614, 0.8449, 0.5554], ["O", 0.5353, 0.8701, 0.6315], ["O", 0.3316, 0.19, 0.6908], ["Hf", 0.9053, 0.8886, 0.2903], ["Hf", 0.4961, 0.5056, 0.5718], ["Zr", 0.214, 0.8319, 0.5966], ["O", 0.9813, 0.0009, 0.3544], ["O", 0.4988, 0.0962, 0.7007], ["O", 0.6805, 0.3485, 0.5036], ["Hf", 0.6551, 0.6367, 0.4494], ["O", 0.7112, 0.7706, 0.8354], ["O", 0.7128, 0.9822, 0.7003], ["O", 0.8743, 0.5179, 0.2906], ["O", 0.4898, 0.7674, 0.3591], ["O", 0.3571, 0.4161, 0.631], ["O", 0.1171, 0.5131, 0.3149], ["O", 0.8325, 0.7389, 0.4147], ["O", 0.7944, 0.6932, 0.7203], ["Zr", 0.1435, 0.6159, 0.6945], ["O", 0.586, 0.617, 0.6405], ["O", 0.5088, 0.4569, 0.7289], ["Hf", 0.2912, 0.6327, 0.3427], ["O", 0.3535, 0.3805, 0.8394], ["O", 0.2883, 0.4175, 0.7478], ["O", 0.2078, 0.1434, 0.4772], ["O", 0.0498, 0.8497, 0.5933], ["O", 0.0104, 0.626, 0.3832], ["Zr", 0.0057, 0.444, 0.8224], ["Zr", 0.147, 0.8261, 0.3674], ["O", 0.7021, 0.8614, 0.5742], ["O", 0.8569, 0.8801, 0.6532], ["Zr", 0.0333, 0.045, 0.7454], ["O", 0.7193, 0.2063, 0.4458], ["O", 0.3229, 0.0098, 0.6281], ["O", 0.4464, 0.6329, 0.5478], ["O", 0.2932, 0.2382, 0.3516], ["Zr", 0.5191, 0.8237, 0.5513], ["O", 0.6252, 0.5648, 0.3692], ["Zr", 0.794, 0.5018, 0.5472], ["O", 0.2708, 0.1671, 0.5774], ["Hf", 0.6709, 0.5261, 0.6865], ["O", 0.9177, 0.2791, 0.7921], ["O", 0.7427, 0.4678, 0.75], ["O", 0.7602, 0.0294, 0.4069], ["O", 0.9995, 0.6682, 0.7167], ["O", 0.6688, 0.1887, 0.8017], ["O", 0.5301, 0.1805, 0.3579], ["O", 0.8724, 0.2446, 0.3444], ["O", 0.4419, 0.0177, 0.8866], ["O", 0.4943, 0.3561, 0.4359], ["O", 0.136, 0.439, 0.8676], ["O", 0.3204, 0.9391, 0.7779], ["Zr", 0.8582, 0.0327, 0.5593], ["O", 0.0822, 0.1766, 0.6917], ["Zr", 0.0836, 0.5998, 0.4579], ["Zr", 0.3161, 0.5357, 0.4794], ["O", 0.504, 0.3406, 0.5697], ["O", 0.4763, 0.583, 0.435], ["Zr", 0.4465, 0.1987, 0.6264], ["O", 0.8454, 0.0066, 0.2615], ["O", 0.156, 0.5309, 0.5148], ["O", 0.2826, 0.9949, 0.3127], ["O", 0.0833, 0.9287, 0.7045], ["O", 0.2277, 0.8128, 0.6789], ["O", 0.3597, 0.407, 0.5177], ["O", 0.1186, 0.6406, 0.6076], ["Zr", 0.8639, 0.9318, 0.4216], ["Zr", 0.2758, 0.9851, 0.7091], ["O", 0.5723, 0.147, 0.5921], ["O", 0.3057, 0.6192, 0.6808], ["Zr", 0.5915, 0.6932, 0.3181], ["Hf", 0.9502, 0.4441, 0.3465], ["Zr", 0.7778, 0.1125, 0.7664], ["O", 0.9892, 0.7867, 0.3247], ["O", 0.7634, 0.6999, 0.2903], ["Zr", 0.8916, 0.6447, 0.7771], ["Zr", 0.2766, 0.4972, 0.8167], ["O", 0.1077, 0.3348, 0.5895], ["Hf", 0.6744, 0.8256, 0.659], ["Zr", 0.1098, 0.0075, 0.5375], ["O", 0.8635, 0.1651, 0.508], ["Zr", 0.7737, 0.0527, 0.3201], ["O", 0.7607, 0.1073, 0.5965], ["Hf", 0.8907, 0.22, 0.4302], ["H", 0.6252, 0.8377, 0.2341], ["H", 0.9267, 0.5674, 0.2614], ["H", 0.1123, 0.9348, 0.2473], ["H", 0.2841, 0.0739, 0.3193], ["H", 0.4959, 0.0688, 0.9151], ["H", 0.3564, 0.3526, 0.875], ["H", 0.802, 0.8139, 0.8302], ["H", 0.0172, 0.8551, 0.8361]]}, "structure_after_r2scan": {"lattice_angstrom": [[12.271, 0.0, 0.0], [-6.135, 10.627, 0.0], [0.0, 0.0, 25.086]], "sites_fractional": [["Mo", 0.2026, 0.6689, 0.0686], ["Te", 0.8688, 0.3359, 0.9956], ["Te", 0.8689, 0.3357, 0.1407], ["Mo", 0.3663, 0.9985, 0.0672], ["Te", 0.0338, 0.6683, 0.9974], ["Te", 0.0329, 0.6687, 0.1392], ["Mo", 0.2028, 0.168, 0.0673], ["Te", 0.8686, 0.8365, 0.9949], ["Te", 0.8651, 0.834, 0.1393], ["Mo", 0.3636, 0.4979, 0.0664], ["Te", 0.0342, 0.1689, 0.9965], ["Te", 0.0346, 0.1677, 0.139], ["Mo", 0.5329, 0.8359, 0.067], ["Te", 0.1996, 0.5031, 0.9958], ["Te", 0.2015, 0.5015, 0.14], ["Mo", 0.5343, 0.3402, 0.068], ["Te", 0.201, 0.0008, 0.9953], ["Te", 0.2035, 0.0022, 0.1388], ["Mo", 0.7031, 0.6682, 0.0662], ["Te", 0.3668, 0.334, 0.9948], ["Te", 0.3659, 0.3351, 0.1398], ["Mo", 0.8658, 0.0001, 0.0676], ["Te", 0.5331, 0.6677, 0.9955], ["Te", 0.5324, 0.6646, 0.1361], ["Mo", 0.7057, 0.1697, 0.0684], ["Te", 0.3658, 0.8328, 0.9951], ["Te", 0.3686, 0.8354, 0.1403], ["Mo", 0.8645, 0.4989, 0.068], ["Te", 0.5377, 0.1721, 0.9998], ["Te", 0.5344, 0.1693, 0.1385], ["Mo", 0.0337, 0.8375, 0.068], ["Te", 0.7015, 0.5017, 0.9949], ["Te", 0.7006, 0.5036, 0.14], ["Mo", 0.0344, 0.3371, 0.0679], ["Te", 0.7007, 0.0022, 0.9956], ["Te", 0.7001, 0.0003, 0.1394], ["Zr", 0.6177, 0.2915, 0.4195], ["Zr", 0.4759, 0.0493, 0.8127], ["Zr", 0.6358, 0.279, 0.7371], ["O", 0.2518, 0.38, 0.4235], ["O", 0.397, 0.5464, 0.3242], ["O", 0.1978, 0.7886, 0.4435], ["O", 0.846, 0.3705, 0.5682], ["O", 0.9241, 0.5628, 0.8317], ["O", 0.9943, 0.1404, 0.4259], ["Zr", 0.82, 0.622, 0.349], ["Zr", 0.5624, 0.8764, 0.425], ["O", 0.5696, 0.7691, 0.251], ["O", 0.678, 0.8112, 0.4576], ["O", 0.0258, 0.0859, 0.5869], ["Zr", 0.0328, 0.4502, 0.5898], ["Zr", 0.3967, 0.4174, 0.38], ["O", 0.5488, 0.7213, 0.723], ["O", 0.9392, 0.5933, 0.5061], ["O", 0.7615, 0.439, 0.3813], ["O", 0.7985, 0.5913, 0.622], ["O", 0.7376, 0.8662, 0.3457], ["O", 0.469, 0.2209, 0.7837], ["O", 0.603, 0.021, 0.2993], ["O", 0.2198, 0.9385, 0.5241], ["Zr", 0.35, 0.2849, 0.7629], ["Zr", 0.616, 0.0609, 0.6532], ["O", 0.4557, 0.9605, 0.4085], ["O", 0.5821, 0.9872, 0.5043], ["Zr", 0.1733, 0.2416, 0.6274], ["O", 0.4447, 0.1308, 0.4808], ["Hf", 0.1481, 0.1326, 0.3986], ["O", 0.6563, 0.5712, 0.5216], ["O", 0.2837, 0.7965, 0.3328], ["O", 0.8767, 0.0348, 0.7823], ["Zr", 0.401, 0.5431, 0.6916], ["O", 0.1388, 0.5448, 0.7738], ["O", 0.7378, 0.2056, 0.7034], ["O", 0.1933, 0.1158, 0.7796], ["Zr", 0.3826, 0.2545, 0.502], ["Zr", 0.5726, 0.7879, 0.7968], ["O", 0.9761, 0.4116, 0.4247], ["O", 0.4116, 0.6593, 0.8259], ["O", 0.9288, 0.9557, 0.4996], ["Zr", 0.3621, 0.9355, 0.4828], ["O", 0.9579, 0.8416, 0.8023], ["O", 0.2343, 0.5926, 0.4156], ["O", 0.0516, 0.96, 0.2413], ["Zr", 0.9309, 0.7779, 0.6572], ["Zr", 0.7005, 0.1923, 0.5309], ["O", 0.4215, 0.7663, 0.4742], ["O", 0.6003, 0.3448, 0.6649], ["O", 0.5867, 0.9575, 0.8012], ["O", 0.0122, 0.4512, 0.6676], ["O", 0.1542, 0.9738, 0.4036], ["Zr", 0.449, 0.0063, 0.3333], ["O", 0.3576, 0.8513, 0.5556], ["O", 0.5291, 0.8706, 0.6321], ["O", 0.3246, 0.1969, 0.6877], ["Hf", 0.9051, 0.8909, 0.2893], ["Hf", 0.4889, 0.5067, 0.5711], ["Zr", 0.2081, 0.8341, 0.5966], ["O", 0.9797, 0.9987, 0.3551], ["O", 0.4928, 0.1028, 0.6976], ["O", 0.6733, 0.3462, 0.5038], ["Hf", 0.6501, 0.6364, 0.4488], ["O", 0.7048, 0.7655, 0.8296], ["O", 0.7036, 0.9792, 0.7021], ["O", 0.8706, 0.5178, 0.2907], ["O", 0.4883, 0.7703, 0.3603], ["O", 0.3506, 0.4175, 0.6304], ["O", 0.1138, 0.5136, 0.3162], ["O", 0.8283, 0.7385, 0.4148], ["O", 0.7854, 0.6977, 0.7182], ["Zr", 0.1338, 0.6185, 0.6944], ["O", 0.5778, 0.6175, 0.6402], ["O", 0.4997, 0.4564, 0.7284], ["Hf", 0.2888, 0.6343, 0.3431], ["O", 0.332, 0.369, 0.8378], ["O", 0.2767, 0.414, 0.7461], ["O", 0.2022, 0.1438, 0.4764], ["O", 0.0426, 0.8497, 0.5918], ["O", 0.005, 0.6252, 0.3837], ["Zr", 0.9945, 0.4478, 0.8237], ["Zr", 0.1429, 0.8267, 0.3668], ["O", 0.692, 0.8605, 0.5735], ["O", 0.8482, 0.8818, 0.6493], ["Zr", 0.0239, 0.0366, 0.7469], ["O", 0.7153, 0.2074, 0.4458], ["O", 0.3125, 0.0117, 0.6285], ["O", 0.4378, 0.6332, 0.5482], ["O", 0.2901, 0.2399, 0.3517], ["Zr", 0.5105, 0.8242, 0.551], ["O", 0.6207, 0.5676, 0.3687], ["Zr", 0.7851, 0.4995, 0.5474], ["O", 0.2663, 0.1683, 0.576], ["Hf", 0.6633, 0.5273, 0.6862], ["O", 0.9066, 0.2836, 0.7925], ["O", 0.7349, 0.4707, 0.7493], ["O", 0.7551, 0.0295, 0.4061], ["O", 0.9877, 0.6689, 0.7164], ["O", 0.6601, 0.1897, 0.8013], ["O", 0.5228, 0.1804, 0.358], ["O", 0.8691, 0.2455, 0.3449], ["O", 0.4254, 0.0244, 0.8865], ["O", 0.4919, 0.3598, 0.4362], ["O", 0.1253, 0.4409, 0.8674], ["O", 0.3194, 0.9409, 0.7752], ["Zr", 0.8516, 0.03, 0.5601], ["O", 0.0751, 0.1707, 0.6934], ["Zr", 0.0765, 0.5992, 0.4578], ["Zr", 0.3101, 0.5365, 0.4792], ["O", 0.4988, 0.3427, 0.569], ["O", 0.4712, 0.5823, 0.4358], ["Zr", 0.4423, 0.1998, 0.6254], ["O", 0.8479, 0.012, 0.2621], ["O", 0.1486, 0.5288, 0.5145], ["O", 0.2769, 0.9941, 0.3113], ["O", 0.0733, 0.9271, 0.7013], ["O", 0.2169, 0.8151, 0.6792], ["O", 0.3526, 0.4072, 0.5176], ["O", 0.1173, 0.643, 0.607], ["Zr", 0.8587, 0.9311, 0.4209], ["Zr", 0.2667, 0.9898, 0.7093], ["O", 0.5661, 0.1461, 0.5913], ["O", 0.294, 0.6165, 0.6815], ["Zr", 0.5898, 0.6976, 0.3168], ["Hf", 0.9463, 0.4437, 0.3466], ["Zr", 0.7708, 0.1139, 0.7675], ["O", 0.9845, 0.7857, 0.3248], ["O", 0.76, 0.7015, 0.2892], ["Zr", 0.8814, 0.6502, 0.7767], ["Zr", 0.2623, 0.4936, 0.8153], ["O", 0.1021, 0.3362, 0.5944], ["Hf", 0.6654, 0.8249, 0.6588], ["Zr", 0.1043, 0.0089, 0.5367], ["O", 0.8579, 0.1635, 0.5082], ["Zr", 0.7705, 0.0545, 0.3191], ["O", 0.7539, 0.105, 0.5971], ["Hf", 0.8858, 0.2197, 0.4303], ["H", 0.6149, 0.8441, 0.2298], ["H", 0.9203, 0.5646, 0.2603], ["H", 0.1254, 0.9548, 0.25], ["H", 0.28, 0.0743, 0.3168], ["H", 0.4706, 0.0775, 0.9166], ["H", 0.3354, 0.3416, 0.8735], ["H", 0.7953, 0.8221, 0.8269], ["H", 0.0163, 0.8688, 0.8318]]}, "definitions": "The barrier for holes is the channel's valence edge less the insulator's, and that for electrons is the insulator's conduction edge less the channel's. By our own rule, the glass's valence edge passes over one filled level for every 20 anions, which in oxides usually puts it 0.2 to 0.7 eV under the highest, and with nitrogen can put it further. Its conduction edge passes over up to as many empty levels that are spread over fewer than ten atoms.", "run_times": ["r²SCAN and HSE06 on the channel in our DFT code, 2 runs (3 to 12 atoms): 17 to 235 s each on 16 vCPUs (AMD EPYC, Intel Xeon).", "melt, quench and vibrations of the glass with PET-MAD, 6 runs (105 atoms): 776 to 2,480 s each on 4 vCPUs (AMD EPYC, Intel Xeon).", "r²SCAN relaxation of the glass in our DFT code, 6 runs (105 atoms): 126 to 591 s each on 16 vCPUs (AMD EPYC, Intel Xeon).", "levels of the glass in our DFT code, once with HSE06 and twice with dielectric-dependent PBE0, 6 runs (105 atoms): 230 to 538 s each on 16 vCPUs (AMD EPYC, Intel Xeon).", "melt and quench of the film with PET-MAD, 16 runs (147 atoms): 1,835 to 2,828 s each on 4 vCPUs (AMD EPYC).", "relaxation of the sheet on the film with PET-MAD and D3, 16 runs (183 atoms): 427 to 853 s each on 4 vCPUs (AMD EPYC).", "r²SCAN+rVV10 relaxation of the stack in our DFT code, 16 runs (183 atoms): 110 to 487 s each on 16 vCPUs (AMD EPYC, Intel Xeon)."]}